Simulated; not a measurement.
{"formula": "Ca2SnO4", "space_group": "Pbam", "property": "point defect", "of": {"defect": "Nd on Ca's site"}, "method": {"name": "HSE06 supercell at one k-point, with the atoms relaxed from where r²SCAN left them after a search in PBEsol, and corrected for its size, with r²SCAN's changes of energy in a larger supercell of 224 atoms, with the 4f electrons of Nd held in the core, as many as Nd³⁺ has", "program": "VASP 6.6.1, with our DFT code for the band gap and the permittivities, and pydefect 0.10.1 for the correction", "known_error": "This sort of defect wasn't checked systematically, but donors' levels deeper than 0.1 eV were 0.3 eV from measured ones on average, and anion vacancies' 0.5 eV; any level at which the 4f shell of Nd gains or loses an electron is missing, and so is any charge that needs one; those tests had no larger supercell and no relaxation in the hybrid."}, "notes": ["Charges from +1 to −1 were calculated, in a supercell of 84 atoms whose images lie 11.3 Å apart. There, at one mean-value k-point, away from Γ, VASP relaxed 15 defect structures with PBEsol, and then, with r²SCAN, the best at each charge that the defect held. A relaxation stops, often at its first step in the second functional, once it is predicted to gain under 4 meV more in the first or 8 meV in the second, and that gain is counted. One that runs out of steps may have up to 50 meV left. The size correction (after Kumagai and Oba) uses a static permittivity of 10.6 to 12.8 by axis.", "Only the nearest neighbours are listed, so longer bonds may be left out.", "The remaining notes are on the crystal's structure and ground state.", "The gap in r²SCAN is typically 20 to 30% too narrow, by our tests."], "caution": "Some of these results are doubtful; see the notes after them.", "values": {"host_band_gap_eV": 4.54, "stable_charges": [1, 0], "transition_levels": [{"charges": "+1/0", "above_valence_band_eV": 4.5, "below_conduction_band_eV": 0.04, "kind": "shallow donor"}]}, "structure": {"cell": {"a": 5.743, "b": 9.717, "c": 3.266}, "sites": [["Ca", "4g", 0.0702, 0.3184, 0], ["Sn", "2b", 0, 0, 0.5], ["O", "4g", 0.2274, 0.0483, 0], ["O", "4h", 0.1357, 0.8073, 0.5]], "relaxed_in": "r²SCAN", "starting_structure": "a measured one from the Crystallography Open Database"}, "ground_state": {"method": "r²SCAN", "program": "our DFT code", "energy_above_hull_meV_per_atom": 0, "magnetic_order": "none"}, "notes_on_the_results": {"notes": ["VASP then relaxed the perfect cell and three of the defect's structures in HSE06, on the same lattice. The perfect cell's atoms moved by up to 0.01 Å, which gained 0.03 eV, and the defect's structures were given the same moves beforehand. The valence-band top is the perfect cell's highest level, moved by r²SCAN's step from its k-point to the true top. The gap of 4.54 eV is HSE06's by our DFT code on r²SCAN's structure, plus the 0.04 eV by which relaxing widened it at the cell's k-point. These values leave out spin–orbit coupling, which hardly changes the ground state's gap.", "With r²SCAN, VASP also relaxed the states that are stable or nearly so in a larger supercell, of 224 atoms whose images lie 15.0 Å apart, and corrected them likewise. That changed their energies by −0.01 eV at +1. HSE06 wasn't run in that cell, and its energies at those charges are given the same changes.", "As the Fermi level rises through the gap, the defect's charge goes from +1 to 0. (+1/0) is shallow: no deeper state of its electron was found, and a hydrogen-like model with a calculated band mass of 0.39 free-electron masses binds it by roughly 0.039 eV. No negative state was found to be stable in the gap (though the crossing (+1/−1) lies only 0.19 eV inside the conduction band).", "Counting from the valence-band top, the study from r²SCAN's energies, in HSE06's gap of 4.50 eV on r²SCAN's structure, has (+1/0) shallow, about 0.039 eV from the conduction-band bottom by a hydrogen-like model.", "At a charge of +1, it has 7 O at 2.33 to 2.72 Å, where Ca had 7 O at 2.35 to 2.78 Å.", "At a charge of −1 it can rearrange, but the best such structure that was found misses being stable by 0.42 eV where it comes nearest: it has 7 O at 2.28 to 2.79 Å, where Ca had 7 O at 2.35 to 2.78 Å, and one O atom has moved 1.2 Å off its site.", "In HSE06 some of the charge is in a band at a charge of 0, so that state is left out.", "The defect's own relaxation in HSE06 gained 0.01 eV at +1 and 0.03 eV at −1.", "The 4f electrons of Nd are held in the core, so any band edge, level or trapping that they would bring is left out. At a charge of −1 the extra electrons spread widely from each of the search's usual starting structures that settled in PBEsol, whose conduction band lies too low. So four distorted starting structures were relaxed again at a k-point where that band lies 0.92 eV higher. The lowest structure that kept those electrons localised was relaxed in r²SCAN at the usual k-point, and kept them there too.", "These further numbers aren't settled. A state at a charge of 0 isn't counted, since some of the charge is in a band. If it is counted, then by HSE06's own states, at +1, 0 and −1, (+1/0) lies 0.21 eV inside the conduction band. The energy of so spread an electron depends on the cell. At its one k-point, the perfect crystal's lowest empty level lies 0.54 eV above the conduction-band bottom, and the electron gains up to 0.12 eV by exchange with itself.", "A shallow level's depth isn't the hybrid's own, since the model takes its mass and permittivity from the study in r²SCAN. HSE06 often makes so wide a gap too narrow, by a few tenths of an eV or, in the widest, by over 2 eV, so levels may lie further from one edge or both than is given, and one just inside the true gap may be missed."]}, "run_times": {"this_property": ["Our DFT code, r²SCAN single point (14 atoms, 60 k-points): 6 s on 4 vCPUs (Intel Xeon 6975P-C).", "Our DFT code, HSE06 single point with band energies (14 atoms, 30 k-points, bands at 7 k-points): 50 s on 16 vCPUs (AMD EPYC).", "Our DFT code, r²SCAN single point with band energies (14 atoms, 135 k-points, bands at 4 k-points): 12 s on 4 vCPUs (AMD EPYC).", "Our DFT code, r²SCAN DFPT Γ-point phonons, permittivity and Born charges with their ground state (14 atoms, 60 k-points, further k-points of its own for the field's response): 73 s on 4 vCPUs (Intel Xeon).", "pydefect, finite-size charge corrections, 21 runs: 2 to 3 s each on 4 vCPUs (Intel Xeon), summing to 44 s.", "Its runs, timed or not, include those on the perfect crystal, and the semilocal search for the defect's structures."]}}